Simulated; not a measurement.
{"formula": "Sr4Pd4O11", "space_group": "P1", "property": "effective masses", "method": {"name": "r²SCAN without spin–orbit coupling or phonons, as the bare bands' conductivity masses, averaged over each edge's carriers at 300 K", "program": "The DFT code and BoltzTraP2 26.3.1", "known_error": "Our tests don't cover masses that fail their checks, or that are from a gap under 0.1 eV."}, "notes": ["Carrier masses, by BoltzTraP2 on the DFT code's bands in r²SCAN without spin–orbit coupling, whose gap is 0.06 eV. They are averaged over the carriers in all of a band edge's valleys at 300 K, with one relaxation time. Below, k is in the reciprocal axes of the conventional cell. The figures in these notes are only a guide, and aren't given as values.", "Values are capped at 50 mₑ. A heavier mass is only rough, and the interpolation's noise can make it far too light."], "caution": "Some of these results are doubtful; see the notes after them.", "structure": {"cell": {"a": 5.574, "b": 5.65, "c": 7.874, "alpha": 91.13, "beta": 90.2, "gamma": 90.88}, "sites": [["Sr", "1a", 0, 0, 0], ["Sr", "1a", 0.0604, 0.9851, 0.4983], ["Sr", "1a", 0.5153, 0.5332, 0.9912], ["Sr", "1a", 0.5839, 0.5085, 0.5003], ["Pd", "1a", 0.0448, 0.505, 0.2459], ["Pd", "1a", 0.0503, 0.5023, 0.7475], ["Pd", "1a", 0.5387, 0.0159, 0.2476], ["Pd", "1a", 0.5404, 0.0147, 0.749], ["O", "1a", 0.0628, 0.4261, -0.0018], ["O", "1a", 0.104, 0.5523, 0.4946], ["O", "1a", 0.2536, 0.802, 0.7921], ["O", "1a", 0.2587, 0.7962, 0.2018], ["O", "1a", 0.3453, 0.3038, 0.7132], ["O", "1a", 0.5097, 0.9415, 0.4977], ["O", "1a", 0.5531, 0.1004, 0.0017], ["O", "1a", 0.7556, 0.7174, 0.7705], ["O", "1a", 0.7668, 0.7308, 0.2331], ["O", "1a", 0.8305, 0.2275, 0.2944], ["O", "1a", 0.8369, 0.2169, 0.704]], "relaxed_in": "r²SCAN", "starting_structure": "a calculated one from the Open Quantum Materials Database"}, "values": {"electron_mass_mₑ": null, "hole_mass_mₑ": null}, "ground_state": {"method": "r²SCAN", "program": "dft", "energy_above_hull_meV_per_atom": 94, "magnetic_order": "none"}, "notes_on_the_results": {"notes": ["Electrons, whose edge lies at the zone-boundary point k = (0, 0, 0.5): 0.74 mₑ at 5° from [1−10], 2.32 at 6° from [110] and 150 normal to the ab plane, with a harmonic mean of 1.68. Their density-of-states mass, with all bands and valleys, is 3.70 mₑ. At the edge's own wavevector, the next band lies 1.06 eV higher. Among the states within 0.1 eV of the edge, that vertical distance falls to about 0.31 eV.", "Holes, whose edge lies at a point near k = (−0.24, 0.23, 0.06): 1.14 mₑ along [110], 9.65 at 5° from c and 18.0 at 5° from [1−10], with a harmonic mean of 2.89. Their density-of-states mass, with all bands and valleys, is 8.71 mₑ. At the edge's own wavevector, the next band lies 0.08 eV lower. Among the states within 0.1 eV of the edge, that vertical distance falls to about 0.01 eV.", "With a gap under 0.1 eV the masses are unsure, since a slight error in the levels could close it, or change a light mass greatly.", "The remaining notes are on the crystal's structure and ground state.", "In r²SCAN, a gap as narrow as this crystal's is often half the real one, or less."]}, "run_times": {"this_property": ["r²SCAN single point with band energies, 6 runs (19 atoms, 192 k-points): from 42 s (bands at 110 k-points) to 99 s (bands at 320 k-points) on 16 vCPUs (Intel Xeon), summing to 6.8 min.", "BoltzTraP2, band interpolation and Boltzmann transport (19 atoms, 7 bands, 641 irreducible k-points): 9 s on 4 vCPUs (AMD EPYC).", "Together these used 1.8 vCPU-hours."]}}